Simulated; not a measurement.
{"subject": "Diffusion of one Co adatom on monolayer 1T-PtS₂", "series": ["Adatoms on monolayer 1T-PtS₂, in which the adatom changes", "Co adatoms on free-standing monolayers, in which the monolayer changes"], "substrate": "The cell has Pt₁₆S₃₂ and one adatom, in 14.09 × 14.09 Å at 60°, and is 18.0 Å high. The sheet is free-standing, with no atom held, and its unstrained r²SCAN+rVV10 lattice constant is 3.523 Å. The clean slab was relaxed in each semilocal method, also from one random shake, which found nothing lower by over 0.02 eV.", "method": {"r²SCAN+rVV10": "Plane-wave PAW in the DFT code, with a cutoff of 570 eV (the middle of a smooth one), 2 × 2 k-points centred on Γ, Gaussian smearing of 0.01 eV extrapolated to zero, and a dipole correction. Spin is collinear, with a free moment. Each site and saddle is converged to 0.03 eV/Å on DFT's own forces, and each saddle's DFT curvature along its path is negative or nearly zero, unless a doubt says otherwise. Forces had an SCF tolerance of 1e-6 eV an atom, which is looser than the default. Each energy had the default, and the program's search for lower electronic states.", "rev-vdW-DF2": "Converged in the same way at its own lattice constant (+0.8%), with a cutoff of 420 eV. r²SCAN+rVV10's points didn't give its barriers, so it had a search of its own, from those paths.", "PBEsol": "Converged in the same way at its own lattice constant (+0.3%), with a cutoff of 420 eV. r²SCAN+rVV10's points didn't give its barriers, so it had a search of its own, from those paths.", "HSE06+D3(BJ)": "Single points on r²SCAN+rVV10's structures, at 420 eV, with the search for lower electronic states. D3 has its published weights, under which its coefficients can jump along a path, so the barriers are HSE06's without it. Only each route's highest saddle was repeated.", "search": "The learned potential PET-OMat-S v1.0.0, corrected to this case's 29 r²SCAN+rVV10 points, proposed the structures. From 8 unlike places it found 2 sites and traced 1 path between sites. Exchange with the surface's atoms isn't covered. Every energy here is DFT's, but which sites a saddle joins, and the stability of each point in other directions, rest on that corrected potential.", "left_out": "The energies have no zero-point or thermal part, and no spin–orbit coupling. The cell is neutral, and the surface has no defects but those named."}, "known_errors": ["Against 87 measured barriers on flat faces, mostly of metals, r²SCAN+rVV10's median error is 26% (0.08 eV), more often too high than too low, which misses our mark of 20%. Between cases that share an adatom or a substrate and differ by over 0.1 eV, it has the right order in 169 of 186 pairs, with a mean error of 47% of the mean difference. The measurements have errors too, and those of different laboratories sometimes differ severalfold. Only 9 of them aren't on metals (Ge(001), Si(001), TiO2(110), graphene), and there the median error is 31% (0.09 eV), or 26% in PBEsol.", "Against 26 measured adsorption energies of metal atoms, nearly all on metals, r²SCAN+rVV10's median error is 26% (0.53 eV; always guessing the measured median gives 15%), and it binds too strongly in 21. That misses our mark of 10%.", "A harder search from other starts, begun on another potential, was made for 10 random cases of this sort. It changed 1 of 8 barriers by over 0.03 eV (+0.03 eV), and 1 more had a value in only one of the searches. Rearranged structures are only met by chance, and it met one over 0.1 eV below the usual search's lowest in none of those cases. In one its lowest site was 0.4 eV (15%) higher.", "In 5 random cases on sheets, a wider cell changed barriers by a mean of 0.01 eV (2% of their mean size) and at most 0.02 eV, and adsorption energies by a mean of 0.03 eV (1% of their mean size) and at most 0.08 eV. In 1 case the larger cell gave no barrier."], "meanings": "An adsorption energy is from the clean slab and the free atom, and is negative where the atom binds. A barrier for hopping is the highest saddle on the lowest route that was found from the adatom's lowest site to a copy of it, less that site's energy. A structure counts as rearranged, and not as a site, if an atom of the slab has left its place, or if the adatom lies over 2 Å below where it would touch the slab from above (by covalent radii).", "doubts": ["Some of these results are doubtful; see the notes after them."], "energies_eV": {"barrier for hopping, in the easiest direction": {"r²SCAN+rVV10": 0.211, "rev-vdW-DF2": 0.245, "PBEsol": 0.338}, "adsorption energy": {"r²SCAN+rVV10": -2.412, "rev-vdW-DF2": -2.764, "PBEsol": -3.361, "HSE06+D3(BJ)": -1.431}}, "not_found": ["HSE06 has no barrier for hopping in the easiest direction, as it puts the saddle's structure 0.146 eV below the site's."], "agreement_between_methods": ["The barrier for hopping spans 0.127 eV among these 3 methods, or 48% of their mean size.", "The adsorption energy spans 1.930 eV among these 4 methods, or 77% of their mean size.", "They agree on the sign of each energy that more than one of them gives."], "rates_per_second": {"about": "At 25, 100, 250 and 400 °C, for crossing one copy of that saddle from the site that its barrier counts from, by transition-state theory with no tunnelling or recrossing. Every method takes r²SCAN+rVV10's prefactors, which treat the adatom alone, on a held slab, as a quantum harmonic oscillator. The prefactors haven't been checked against measurements, and an error of 0.1 eV in a barrier changes a rate 49-fold at 25 °C and 5.6-fold at 400 °C.", "hopping, in the easiest direction": {"prefactor": "5.0e12, 4.9e12, 4.9e12, 4.8e12 (from vibrations of 4.5, 4.5 and 7.2 THz at the site, and 5.5 and 5.6 THz across the saddle)", "r²SCAN+rVV10": "1.3e9, 6.9e9, 4.5e10, 1.3e11", "rev-vdW-DF2": "3.6e8, 2.4e9, 2.1e10, 7.1e10", "PBEsol": "9.6e6, 1.3e8, 2.7e9, 1.4e10", "fastest_over_slowest": "1.4e2, 52, 17, 8.9"}}, "routes_in_r²SCAN+rVV10": {"barrier for hopping, in the easiest direction": "Routes of this height span the whole plane. On the corrected potential one of them has 2 moves, of 2.0 and 2.0 Å, and advances by (-1.8, 3.0) Å."}, "sites_and_saddles_in_r²SCAN+rVV10": {"lowest site": {"place": "the site above Pt", "nearest_neighbours_A": "3 S at 2.18, 1 Pt at 2.55", "height_over_the_clean_slab's_outermost_atom_A": 1.02, "most_displaced_atom_of_the_slab": "Pt, by 0.28 Å", "adatom's_Bader_charge_e": 0.62, "adatom's_Hirshfeld_moment_muB": 1.46, "cell's_moment_muB": 1.0, "highest_filled_and_lowest_empty_level_at_the_sampled_k_points_from_the_vacuum_eV": {"r²SCAN+rVV10": [-5.04, -4.69]}, "atoms_around_the_adatom_A": "Co 0.00 0.00 0.00; S 0.00 -1.91 -1.05; S -1.65 0.95 -1.05; S 1.65 0.95 -1.05; Pt 0.00 0.00 -2.55; Pt 1.77 -3.04 -2.26; Pt 1.75 3.06 -2.26; Pt -1.77 -3.04 -2.26; Pt -1.75 3.06 -2.26; Pt 3.52 -0.02 -2.26; Pt -3.52 -0.02 -2.26; S 0.00 2.13 -3.61; S 1.85 -1.07 -3.61; S -1.85 -1.07 -3.61; S 0.00 4.07 -1.01; S 3.53 -2.04 -1.01; S -3.53 -2.04 -1.01"}, "saddle of the hop": {"energy_over_the_lowest_site_eV": 0.211, "place": "0.7 Å from the site above Pt", "nearest_neighbours_A": "1 S at 2.18, 1 S at 2.19, 1 Pt at 2.69", "height_over_the_clean_slab's_outermost_atom_A": 1.29, "most_displaced_atom_of_the_slab": "S, by 0.10 Å", "adatom's_Bader_charge_e": 0.66, "adatom's_Hirshfeld_moment_muB": 2.06, "cell's_moment_muB": 2.5, "highest_filled_and_lowest_empty_level_at_the_sampled_k_points_from_the_vacuum_eV": {"HSE06+D3(BJ)": [-4.4, -4.26]}, "adatom's_rough_share_of_the_motion_along_the_path": 0.86, "atoms_around_the_adatom_A": "Co 0.00 0.00 0.00; S -0.60 -1.69 -1.25; S 1.16 1.36 -1.26; Pt -0.60 0.34 -2.60; S -2.32 1.33 -1.29; S 2.92 -1.69 -1.24; Pt 2.93 0.33 -2.51; Pt 1.18 -2.71 -2.50; S 1.19 -0.69 -3.78"}, "other site 1": {"energy_over_the_lowest_site_eV": 0.011, "place": "the site above a chalcogen of the lower plane", "nearest_neighbours_A": "1 S at 2.22, 2 S at 2.23, 1 Pt at 2.94, 2 Pt at 2.95", "height_over_the_clean_slab's_outermost_atom_A": 0.94, "most_displaced_atom_of_the_slab": "S, by 0.13 Å", "adatom's_Bader_charge_e": 0.72, "adatom's_Hirshfeld_moment_muB": 2.01, "cell's_moment_muB": 2.5, "atoms_around_the_adatom_A": "Co 0.00 0.00 0.00; S 1.79 -1.03 -0.82; S 0.01 2.07 -0.83; S -1.78 -1.04 -0.83; Pt -1.77 1.02 -2.12; Pt 1.78 1.02 -2.12; Pt 0.01 -2.05 -2.12; S 0.01 -0.01 -3.36; S -3.55 2.05 -0.92"}}, "in_the_other_searches": {"rev-vdW-DF2": {"lowest site": {"place": "the site above Pt", "nearest_neighbours_A": "3 S at 2.18, 1 Pt at 2.55", "size_of_the_adatom's_moment_muB": 1.24}, "saddle of the easiest hop": {"nearest_neighbours_A": "1 S at 2.04, 1 S at 2.25, 1 Pt at 2.48", "size_of_the_adatom's_moment_muB": 1.34}}, "PBEsol": {"lowest site": {"place": "the site above Pt", "nearest_neighbours_A": "3 S at 2.15, 1 Pt at 2.51", "size_of_the_adatom's_moment_muB": 1.17}, "saddle of the easiest hop": {"nearest_neighbours_A": "1 S at 2.02, 1 S at 2.21, 1 Pt at 2.45", "size_of_the_adatom's_moment_muB": 1.29}}}, "clean_surface": {"band_edges_on_a_Γ_centred_3x3_mesh_from_the_vacuum_eV": {"r²SCAN+rVV10": [-6.68, -4.6], "HSE06+D3(BJ)": [-7.04, -4.33]}, "the_same_at_the_k_points_of_the_adatom's_runs,_which_can_miss_the_edges": {"r²SCAN+rVV10": [-6.68, -4.6], "HSE06+D3(BJ)": [-7.08, -4.33]}}, "free_atom": {"moment_muB": {"r²SCAN+rVV10": 3.0, "rev-vdW-DF2": 3.0, "PBEsol": 3.0, "HSE06+D3(BJ)": 3.0}}, "notes_on_the_results": {"doubts": ["In r²SCAN+rVV10 the saddle of the hop and other site 1 have partly filled or nearly touching levels, so the energy and moment there may depend on the cell and the k-mesh, and no polaron was sought.", "For the saddle of the hop, the program warned in HSE06+D3(BJ) of changed filling.", "For the lowest site, the program warned in HSE06+D3(BJ) of excitonic instability.", "For the lowest site, the program warned in HSE06+D3(BJ) that the state's uneven filling of the k-points may be an artefact of exact exchange.", "In HSE06+D3(BJ) the lowest site has partly filled or nearly touching levels, so the energy and moment there may depend on the cell and the k-mesh, and no polaron was sought.", "In r²SCAN+rVV10 the spin differs between a site and its saddle. The barrier assumes that it changes freely, and a crossing of the two states elsewhere on the path could lie higher."]}, "run_times": ["r²SCAN+rVV10 scan of a sheet's lattice constant in the DFT code (3 atoms): 19 s on 8 vCPUs (AMD EPYC).", "r²SCAN+rVV10 relaxation of a clean slab (48 atoms): 124 s on 16 vCPUs (AMD EPYC).", "search for sites and paths on the learned potential PET-OMat-S v1.0.0 (49 atoms): 299 s on 8 vCPUs (AMD EPYC).", "r²SCAN+rVV10 single points that steer the search in the DFT code, 3 runs (49 atoms): 355 to 550 s each on 16 vCPUs (AMD EPYC 9755, Intel Xeon, Intel Xeon 6975P-C).", "search for sites and paths on the learned potential PET-OMat-S v1.0.0, corrected to the DFT points so far, 10 runs (49 atoms): 57 to 2,168 s each on 8 vCPUs (AMD EPYC, Intel Xeon).", "r²SCAN+rVV10 points that settle a minimum, and its search for lower states, in the DFT code, 2 runs (49 atoms): 537 to 1,346 s each on 16 vCPUs (Intel Xeon).", "r²SCAN+rVV10 points that settle a saddle, and its search for lower states, in the DFT code (49 atoms): 2,058 s on 16 vCPUs (Intel Xeon).", "r²SCAN+rVV10 single point of a clean slab, with the search for lower states, in the DFT code (48 atoms): 245 s on 16 vCPUs (AMD EPYC 9755).", "r²SCAN+rVV10 states of a free atom in the DFT code (1 atoms): 275 s on 8 vCPUs (AMD EPYC).", "r²SCAN+rVV10 single point of a clean slab, for its band edges, in the DFT code (48 atoms): 8 s on one H100.", "r²SCAN+rVV10 single points for the adatom's vibrations in the DFT code, 2 runs (49 atoms): 449 to 605 s each on 16 vCPUs (Intel Xeon).", "rev-vdW-DF2 scan of a sheet's lattice constant in the DFT code (3 atoms): 51 s on 8 vCPUs (Intel Xeon).", "rev-vdW-DF2 relaxation of a clean slab, 2 runs (48 atoms): 15 to 245 s each on 16 vCPUs (Intel Xeon).", "rev-vdW-DF2 single point of a clean slab, with the search for lower states, in the DFT code (48 atoms): 75 s on 16 vCPUs (AMD EPYC 9755).", "rev-vdW-DF2 states of a free atom in the DFT code (1 atoms): 109 s on 8 vCPUs (AMD EPYC).", "rev-vdW-DF2 points that settle a minimum, and its search for lower states, in the DFT code, 4 runs (49 atoms): 402 to 678 s each on 16 vCPUs (Intel Xeon).", "rev-vdW-DF2 points that settle a saddle, and its search for lower states, in the DFT code, 3 runs (49 atoms): 274 to 774 s each on 16 vCPUs (Intel Xeon).", "rev-vdW-DF2 single points that steer the search in the DFT code, 3 runs (49 atoms): 115 to 164 s each on 16 vCPUs (AMD EPYC 9755, Intel Xeon 6975P-C).", "PBEsol scan of a sheet's lattice constant in the DFT code (3 atoms): 34 s on 8 vCPUs (Intel Xeon).", "PBEsol relaxation of a clean slab, 2 runs (48 atoms): 13 to 53 s each on 16 vCPUs (AMD EPYC, Intel Xeon).", "PBEsol single point of a clean slab, with the search for lower states, in the DFT code (48 atoms): 61 s on 16 vCPUs (AMD EPYC 9755).", "PBEsol states of a free atom in the DFT code (1 atoms): 26 s on 8 vCPUs (AMD EPYC).", "PBEsol points that settle a minimum, and its search for lower states, in the DFT code, 4 runs (49 atoms): 122 to 1,138 s each on 16 vCPUs (Intel Xeon).", "PBEsol points that settle a saddle, and its search for lower states, in the DFT code, 2 runs (49 atoms): 226 to 495 s each on 16 vCPUs (AMD EPYC, Intel Xeon).", "PBEsol single points that steer the search in the DFT code, 6 runs (49 atoms): 102 to 134 s each on 16 vCPUs (AMD EPYC 9755, Intel Xeon, Intel Xeon 6975P-C).", "search for sites and paths on the learned potential PET-OMat-S v1.0.0, corrected to the DFT points so far (49 atoms): 239 s on 16 vCPUs (AMD EPYC).", "HSE06+D3(BJ) single point of a clean slab, with the search for lower states, in the DFT code (48 atoms): 33 s on one H100.", "HSE06+D3(BJ) states of a free atom in the DFT code (1 atoms): 49 s on 8 vCPUs (AMD EPYC).", "HSE06+D3(BJ) single point of a clean slab, for its band edges, in the DFT code (48 atoms): 9 s on one H100.", "HSE06+D3(BJ) single points, with the search for lower states, in the DFT code (49 atoms): 123 s on one H100."]}